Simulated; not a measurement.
{"formula": "Sc3Te", "space_group": "P2_1/m", "property": "relaxed structure and formation energy", "method": {"name": "r²SCAN", "program": "dft", "known_error": "On compounds other than oxides and halides in our tests, it missed measured formation enthalpies by 0.06 eV per atom and volumes by 1.6% on average. Its competing phases and elements may have used any of our builds. Put on one zero, their energies agreed within 0.13 meV per atom in nine of ten, but about one magnetic run in fifty ended in another state."}, "notes": ["The values with spin–orbit coupling rest on a further run, with no atom moved and the spins started along c. All the others leave it out.", "The hull is built from a list of measured and predicted phases of these elements, in the same method. Most of those were relaxed by a learned potential and then loosely by DFT, which in a few left the potential's cell as it was.", "In our tests the cohesive energies of 22 transition metals missed by 0.4 eV per atom on average, and a compound carries its elements' errors in proportion.", "The states at the Fermi level are averaged over about 0.1 eV.", "A label such as Sc1 counts that element's sites, in the structure's order.", "The formation energy is relative to hcp Sc (ferromagnetic in r²SCAN, unlike the real metal; the moments lower that metal by about 40 meV per Sc atom) and trigonal Te."], "caution": "Some of these results are doubtful; see the notes after them.", "structure": {"cell": {"a": 6.69, "b": 3.82, "c": 7.686, "beta": 97.14}, "sites": [["Sc", "2e", 0.0936, 0.25, 0.3696], ["Sc", "2e", 0.1653, 0.25, 0.9129], ["Sc", "2e", 0.6233, 0.25, 0.3848], ["Te", "2e", 0.6651, 0.25, 0.8081]], "relaxed_in": "r²SCAN", "before_relaxation": {"source": "a calculated one from the Alexandria database", "space_group": "P2_1/m", "cell": {"a": 6.701, "b": 3.833, "c": 7.609, "beta": 96.67}, "sites": [["Sc", "2e", 0.095, 0.25, 0.3694], ["Sc", "2e", 0.165, 0.25, 0.9099], ["Sc", "2e", 0.6257, 0.25, 0.3844], ["Te", "2e", 0.6611, 0.25, 0.8115]]}}, "values": {"formation_energy_eV_per_atom": -0.598, "energy_above_hull_meV_per_atom": 99, "cohesive_energy_eV_per_atom": 4.19, "band_gap_eV": 0.0, "states_at_fermi_level_per_eV_per_atom": 0.55, "unenhanced_sommerfeld_coefficient_mJ_per_K2_per_mol_of_atoms": 1.29, "density_g_per_cm3": 4.47, "volume_Å3_per_atom": 24.36, "magnetic_order": "antiferromagnetic", "kind_of_order_is_decided_in_this_method": true, "net_moment_μB_per_formula_unit": 0.0, "formation_energy_with_spin_orbit_eV_per_atom": -0.593, "band_gap_with_spin_orbit_eV": 0.0, "states_at_fermi_level_with_spin_orbit_per_eV_per_atom": 0.55, "dimensions_of_bonding": 3, "is_polar": false, "nearest_neighbours_Å": {"Sc–Te": 2.94}, "neighbours": {"Sc1": "2 Te at 2.94 Å and 9 Sc at 3.14 to 3.60 Å", "Sc2": "4 Te (2 at 2.99, 1 at 3.34 and 1 at 3.54 Å) and 7 Sc at 3.23 to 3.60 Å", "Sc3": "3 Te (2 at 2.98 and 1 at 3.23 Å) and 8 Sc at 3.15 to 3.53 Å", "Te": "9 Sc at 2.94 to 3.54 Å"}, "lowest_mixture_of_other_formulas": [{"formula": "Sc8Te3", "space_group": "C2/m", "share_of_atoms": 0.917, "formation_energy_eV_per_atom": -0.761, "structure_is_from": "the Materials Project"}, {"formula": "Sc", "share_of_atoms": 0.083}], "energy_above_that_mixture_meV_per_atom": 99}, "notes_on_the_results": {"notes": ["DFT reaches this structure both by itself and after a learned potential has taken the relaxation's first steps. No distortion of lower symmetry was looked for, except any that an order of spins or orbitals brings, so the crystal may be unstable against one.", "Through its 2 Te, Sc1 shares edges with 2 Sc, and corners with 12 Sc (Sc–Te–Sc 61 to 134°). Through its 4 Te, Sc2 shares edges with 6 Sc, and corners with 20 Sc (Sc–Te–Sc 61 to 159°). Through its 3 Te, Sc3 shares edges with 4 Sc, and corners with 16 Sc (Sc–Te–Sc 61 to 159°).", "Another structure of this formula, one from Alexandria in space group Cmcm, lies 79 meV per atom below the crystal. That structure has a formation energy of −0.677 eV per atom and 23.8 Å³ per atom, and is listed with 8 atoms in its primitive cell. On its own mesh of k-points, that structure's gap is zero in r²SCAN (a full calculation may find another magnetic order, and a gap that differs by about 1 eV).", "DFT often gives a metal weak moments that the real one lacks, so this one's may not be real."]}, "run_times": {"relaxation_and_ground_state": ["The learned potential PET-MAD, first guess at the structure, which DFT may not use (8 atoms): 11 s on 4 vCPUs (AMD EPYC).", "r²SCAN single point, 10 runs (8 atoms): from 7 s (180 k-points, light settings) to 46 s (180 k-points, spin-polarised, light settings) on 4 vCPUs (AMD EPYC), summing to 4.2 min.", "r²SCAN single point, 25 runs (spin-polarised): from 8 s (8 atoms, 192 k-points, light settings) to 72 s (16 atoms, 96 k-points, light settings) on 16 vCPUs, summing to 13 min.", "r²SCAN relaxation, 2 runs (8 atoms, spin-polarised): 10 s (80 k-points, 4 steps) and 35 s (200 k-points, 9 steps) on 16 vCPUs (AMD EPYC).", "r²SCAN single point with band energies (16 atoms, 224 k-points, bands at 182 k-points, spin-polarised): 61 s on 16 vCPUs (AMD EPYC).", "r²SCAN single point with density of states (16 atoms, 48 k-points, 384-point k-mesh for the density of states, spin-polarised): 34 s on 16 vCPUs (AMD EPYC).", "r²SCAN+SOC single point with density of states (16 atoms, 48 k-points, 384-point k-mesh for the density of states): 2.4 min on 16 vCPUs (AMD EPYC).", "Together these used 5.0 vCPU-hours."]}}